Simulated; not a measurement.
{"series": "dissociative adsorption, as the crystal changes (reaction: PH₃(g) → PH₂* + H*; face: (0001)-2×2 with metal adatoms; cover of the other sites: none; site: an adatom and the nearest rest atom)", "what_changes": "the crystal", "about": "These values are gathered from the members' own records, and the series may have further members that aren't given here. A pair of members is compared in the methods that have both. The methods disagree on it if two put it in opposite orders, each by more than any stated margin, and it's otherwise too close to tell if one is within that margin. Signs are counted likewise. A percentage is null where the mean size is within the margin. Agreement between methods doesn't show that they're right.", "quantities": [{"quantity": "the barrier from the lowest earlier minimum on the surface to the saddle, in eV", "methods_and_checks": ["Plane-wave PAW DFT on slabs in the DFT code, with no zero-point terms. A learned potential proposed the structures, r²SCAN+rVV10 converged them, and any other method is a single point on those. This sort of step missed our check against measurements. Against 3 measured activation energies of hydrides' and HCl's sticking on Si(001) and Ge(001), with zero-point terms added and the lowest of our mechanisms for each, r²SCAN+rVV10 was off by 0.33 eV on average (98% of their mean size), and too low in each. On the same structures the error was 0.26 eV (77%) in HSE06-D3(BJ), 0.21 eV (62%) in rev-vdW-DF2, 0.19 eV (57%) in RPBE. An apparent activation energy of sticking is only a rough measure of the saddle's energy from the gas. RPBE has no dispersion term, so can put a state that dispersion binds, as it does a large adsorbed molecule, far too high. The methods' agreement is therefore also counted without it."], "members": [{"member": "GaN, at an adatom and the nearest rest atom (bare Ga and bare Ga)", "r²SCAN+rVV10": 0.72, "HSE06-D3(BJ)": 0.76, "rev-vdW-DF2": 0.67, "RPBE": 0.69}, {"member": "InN, at an adatom and the nearest rest atom (bare In and bare In)", "note": "Its own record lists a doubt. One of its states has partly filled levels, and so no true spin state. In its lowest product a bond of the surface's own has opened. In its lowest product a fragment is also bonded to a further atom of the surface, and other members may have missed such a form. Its reaction energy is for the product in which PH₂ goes to the In adatom and H to the In rest atom, and its other values are for a path on which PH₂ goes to the In rest atom and H to the In adatom.", "r²SCAN+rVV10": 0.74, "HSE06-D3(BJ)": 0.79, "rev-vdW-DF2": 0.68, "RPBE": 0.72}], "agreement": {"margin": 0.03, "all methods but RPBE": {"on_each_member's_sign": {"agree": 2, "disagree": 0}, "on_each_pair's_order": {"agree": 0, "disagree": 0, "too_close_to_tell": 1}}, "all methods": {"on_each_member's_sign": {"agree": 2, "disagree": 0}, "on_each_pair's_order": {"agree": 0, "disagree": 0, "too_close_to_tell": 1}}, "HSE06-D3(BJ) against r²SCAN+rVV10": {"on_each_member's_sign": {"agree": 2, "disagree": 0}, "on_each_pair's_order": {"agree": 0, "disagree": 0, "too_close_to_tell": 1}, "mean_difference": 0.045, "mean_absolute_difference_as_percent_of_the_mean_size": 6.2, "mean_absolute_difference_in_changes_between_members_as_percent_of_their_mean_size": null}, "rev-vdW-DF2 against r²SCAN+rVV10": {"on_each_member's_sign": {"agree": 2, "disagree": 0}, "on_each_pair's_order": {"agree": 0, "disagree": 0, "too_close_to_tell": 1}, "mean_difference": -0.055, "mean_absolute_difference_as_percent_of_the_mean_size": 7.5, "mean_absolute_difference_in_changes_between_members_as_percent_of_their_mean_size": null}, "RPBE against r²SCAN+rVV10": {"on_each_member's_sign": {"agree": 2, "disagree": 0}, "on_each_pair's_order": {"agree": 0, "disagree": 0, "too_close_to_tell": 1}, "mean_difference": -0.025, "mean_absolute_difference_as_percent_of_the_mean_size": 3.4, "mean_absolute_difference_in_changes_between_members_as_percent_of_their_mean_size": null}}}, {"quantity": "the largest rise on the whole way from the reactants to the products, any desorption included, in eV", "methods_and_checks": ["Plane-wave PAW DFT on slabs in the DFT code, with no zero-point terms. A learned potential proposed the structures, r²SCAN+rVV10 converged them, and any other method is a single point on those. This sort of step missed our check against measurements. Against 3 measured activation energies of hydrides' and HCl's sticking on Si(001) and Ge(001), with zero-point terms added and the lowest of our mechanisms for each, r²SCAN+rVV10 was off by 0.33 eV on average (98% of their mean size), and too low in each. On the same structures the error was 0.26 eV (77%) in HSE06-D3(BJ), 0.21 eV (62%) in rev-vdW-DF2, 0.19 eV (57%) in RPBE. An apparent activation energy of sticking is only a rough measure of the saddle's energy from the gas. RPBE has no dispersion term, so can put a state that dispersion binds, as it does a large adsorbed molecule, far too high. The methods' agreement is therefore also counted without it."], "members": [{"member": "GaN, at an adatom and the nearest rest atom (bare Ga and bare Ga)", "r²SCAN+rVV10": 0.72, "HSE06-D3(BJ)": 0.76, "rev-vdW-DF2": 0.67, "RPBE": 0.69}, {"member": "InN, at an adatom and the nearest rest atom (bare In and bare In)", "note": "Its own record lists a doubt. One of its states has partly filled levels, and so no true spin state. In its lowest product a bond of the surface's own has opened. In its lowest product a fragment is also bonded to a further atom of the surface, and other members may have missed such a form. Its reaction energy is for the product in which PH₂ goes to the In adatom and H to the In rest atom, and its other values are for a path on which PH₂ goes to the In rest atom and H to the In adatom.", "r²SCAN+rVV10": 0.74, "HSE06-D3(BJ)": 0.79, "rev-vdW-DF2": 0.68, "RPBE": 0.72}], "agreement": {"margin": 0.03, "all methods but RPBE": {"on_each_member's_sign": {"agree": 2, "disagree": 0}, "on_each_pair's_order": {"agree": 0, "disagree": 0, "too_close_to_tell": 1}}, "all methods": {"on_each_member's_sign": {"agree": 2, "disagree": 0}, "on_each_pair's_order": {"agree": 0, "disagree": 0, "too_close_to_tell": 1}}, "HSE06-D3(BJ) against r²SCAN+rVV10": {"on_each_member's_sign": {"agree": 2, "disagree": 0}, "on_each_pair's_order": {"agree": 0, "disagree": 0, "too_close_to_tell": 1}, "mean_difference": 0.045, "mean_absolute_difference_as_percent_of_the_mean_size": 6.2, "mean_absolute_difference_in_changes_between_members_as_percent_of_their_mean_size": null}, "rev-vdW-DF2 against r²SCAN+rVV10": {"on_each_member's_sign": {"agree": 2, "disagree": 0}, "on_each_pair's_order": {"agree": 0, "disagree": 0, "too_close_to_tell": 1}, "mean_difference": -0.055, "mean_absolute_difference_as_percent_of_the_mean_size": 7.5, "mean_absolute_difference_in_changes_between_members_as_percent_of_their_mean_size": null}, "RPBE against r²SCAN+rVV10": {"on_each_member's_sign": {"agree": 2, "disagree": 0}, "on_each_pair's_order": {"agree": 0, "disagree": 0, "too_close_to_tell": 1}, "mean_difference": -0.025, "mean_absolute_difference_as_percent_of_the_mean_size": 3.4, "mean_absolute_difference_in_changes_between_members_as_percent_of_their_mean_size": null}}}, {"quantity": "the saddle's energy from the gas, in eV", "methods_and_checks": ["Plane-wave PAW DFT on slabs in the DFT code, with no zero-point terms. A learned potential proposed the structures, r²SCAN+rVV10 converged them, and any other method is a single point on those. This sort of step missed our check against measurements. Against 3 measured activation energies of hydrides' and HCl's sticking on Si(001) and Ge(001), with zero-point terms added and the lowest of our mechanisms for each, r²SCAN+rVV10 was off by 0.33 eV on average (98% of their mean size), and too low in each. On the same structures the error was 0.26 eV (77%) in HSE06-D3(BJ), 0.21 eV (62%) in rev-vdW-DF2, 0.19 eV (57%) in RPBE. An apparent activation energy of sticking is only a rough measure of the saddle's energy from the gas. RPBE has no dispersion term, so can put a state that dispersion binds, as it does a large adsorbed molecule, far too high. The methods' agreement is therefore also counted without it."], "members": [{"member": "GaN, at an adatom and the nearest rest atom (bare Ga and bare Ga)", "r²SCAN+rVV10": -0.58, "HSE06-D3(BJ)": -0.68, "rev-vdW-DF2": -0.4, "RPBE": 0.24}, {"member": "InN, at an adatom and the nearest rest atom (bare In and bare In)", "note": "Its own record lists a doubt. One of its states has partly filled levels, and so no true spin state. In its lowest product a bond of the surface's own has opened. In its lowest product a fragment is also bonded to a further atom of the surface, and other members may have missed such a form. Its reaction energy is for the product in which PH₂ goes to the In adatom and H to the In rest atom, and its other values are for a path on which PH₂ goes to the In rest atom and H to the In adatom.", "r²SCAN+rVV10": -0.28, "HSE06-D3(BJ)": -0.38, "rev-vdW-DF2": -0.11, "RPBE": 0.44}], "agreement": {"margin": 0.03, "all methods but RPBE": {"on_each_member's_sign": {"agree": 2, "disagree": 0}, "on_each_pair's_order": {"agree": 1, "disagree": 0}}, "all methods": {"on_each_member's_sign": {"agree": 0, "disagree": 2}, "on_each_pair's_order": {"agree": 1, "disagree": 0}}, "HSE06-D3(BJ) against r²SCAN+rVV10": {"on_each_member's_sign": {"agree": 2, "disagree": 0}, "on_each_pair's_order": {"agree": 1, "disagree": 0}, "mean_difference": -0.1, "mean_absolute_difference_as_percent_of_the_mean_size": 23.3, "mean_absolute_difference_in_changes_between_members_as_percent_of_their_mean_size": 0.0}, "rev-vdW-DF2 against r²SCAN+rVV10": {"on_each_member's_sign": {"agree": 2, "disagree": 0}, "on_each_pair's_order": {"agree": 1, "disagree": 0}, "mean_difference": 0.175, "mean_absolute_difference_as_percent_of_the_mean_size": 40.7, "mean_absolute_difference_in_changes_between_members_as_percent_of_their_mean_size": 3.3}, "RPBE against r²SCAN+rVV10": {"on_each_member's_sign": {"agree": 0, "disagree": 2}, "on_each_pair's_order": {"agree": 1, "disagree": 0}, "mean_difference": 0.77, "mean_absolute_difference_as_percent_of_the_mean_size": 179.1, "mean_absolute_difference_in_changes_between_members_as_percent_of_their_mean_size": 33.3}}}, {"quantity": "the adsorption energy, in eV", "methods_and_checks": ["Plane-wave PAW DFT on slabs in the DFT code, with no zero-point terms. A learned potential proposed the structures, r²SCAN+rVV10 converged them, and any other method is a single point on those. This sort of step missed our check against measurements. Against 3 measured activation energies of hydrides' and HCl's sticking on Si(001) and Ge(001), with zero-point terms added and the lowest of our mechanisms for each, r²SCAN+rVV10 was off by 0.33 eV on average (98% of their mean size), and too low in each. On the same structures the error was 0.26 eV (77%) in HSE06-D3(BJ), 0.21 eV (62%) in rev-vdW-DF2, 0.19 eV (57%) in RPBE. An apparent activation energy of sticking is only a rough measure of the saddle's energy from the gas. RPBE has no dispersion term, so can put a state that dispersion binds, as it does a large adsorbed molecule, far too high. The methods' agreement is therefore also counted without it."], "members": [{"member": "GaN, at an adatom and the nearest rest atom (bare Ga and bare Ga)", "r²SCAN+rVV10": -1.3, "HSE06-D3(BJ)": -1.45, "rev-vdW-DF2": -1.07, "RPBE": -0.45}, {"member": "InN, at an adatom and the nearest rest atom (bare In and bare In)", "note": "Its own record lists a doubt. One of its states has partly filled levels, and so no true spin state. In its lowest product a bond of the surface's own has opened. In its lowest product a fragment is also bonded to a further atom of the surface, and other members may have missed such a form. Its reaction energy is for the product in which PH₂ goes to the In adatom and H to the In rest atom, and its other values are for a path on which PH₂ goes to the In rest atom and H to the In adatom.", "r²SCAN+rVV10": -1.02, "HSE06-D3(BJ)": -1.17, "rev-vdW-DF2": -0.79, "RPBE": -0.28}], "agreement": {"margin": 0.03, "all methods but RPBE": {"on_each_member's_sign": {"agree": 2, "disagree": 0}, "on_each_pair's_order": {"agree": 1, "disagree": 0}}, "all methods": {"on_each_member's_sign": {"agree": 2, "disagree": 0}, "on_each_pair's_order": {"agree": 1, "disagree": 0}}, "HSE06-D3(BJ) against r²SCAN+rVV10": {"on_each_member's_sign": {"agree": 2, "disagree": 0}, "on_each_pair's_order": {"agree": 1, "disagree": 0}, "mean_difference": -0.15, "mean_absolute_difference_as_percent_of_the_mean_size": 12.9, "mean_absolute_difference_in_changes_between_members_as_percent_of_their_mean_size": 0.0}, "rev-vdW-DF2 against r²SCAN+rVV10": {"on_each_member's_sign": {"agree": 2, "disagree": 0}, "on_each_pair's_order": {"agree": 1, "disagree": 0}, "mean_difference": 0.23, "mean_absolute_difference_as_percent_of_the_mean_size": 19.8, "mean_absolute_difference_in_changes_between_members_as_percent_of_their_mean_size": 0.0}, "RPBE against r²SCAN+rVV10": {"on_each_member's_sign": {"agree": 2, "disagree": 0}, "on_each_pair's_order": {"agree": 1, "disagree": 0}, "mean_difference": 0.795, "mean_absolute_difference_as_percent_of_the_mean_size": 68.5, "mean_absolute_difference_in_changes_between_members_as_percent_of_their_mean_size": 39.3}}}, {"quantity": "the reaction energy, in eV", "methods_and_checks": ["Plane-wave PAW DFT on slabs in the DFT code, with no zero-point terms. A learned potential proposed the structures, r²SCAN+rVV10 converged them, and any other method is a single point on those. This sort of step missed our check against measurements. Against 3 measured activation energies of hydrides' and HCl's sticking on Si(001) and Ge(001), with zero-point terms added and the lowest of our mechanisms for each, r²SCAN+rVV10 was off by 0.33 eV on average (98% of their mean size), and too low in each. On the same structures the error was 0.26 eV (77%) in HSE06-D3(BJ), 0.21 eV (62%) in rev-vdW-DF2, 0.19 eV (57%) in RPBE. An apparent activation energy of sticking is only a rough measure of the saddle's energy from the gas. RPBE has no dispersion term, so can put a state that dispersion binds, as it does a large adsorbed molecule, far too high. The methods' agreement is therefore also counted without it."], "members": [{"member": "GaN, at an adatom and the nearest rest atom (bare Ga and bare Ga)", "r²SCAN+rVV10": -1.66, "HSE06-D3(BJ)": -1.83, "rev-vdW-DF2": -1.45, "RPBE": -0.81}, {"member": "InN, at an adatom and the nearest rest atom (bare In and bare In)", "note": "Its own record lists a doubt. One of its states has partly filled levels, and so no true spin state. In its lowest product a bond of the surface's own has opened. In its lowest product a fragment is also bonded to a further atom of the surface, and other members may have missed such a form. Its reaction energy is for the product in which PH₂ goes to the In adatom and H to the In rest atom, and its other values are for a path on which PH₂ goes to the In rest atom and H to the In adatom.", "r²SCAN+rVV10": -1.42, "HSE06-D3(BJ)": -1.6, "rev-vdW-DF2": -1.12, "RPBE": -0.61}], "agreement": {"margin": 0.03, "all methods but RPBE": {"on_each_member's_sign": {"agree": 2, "disagree": 0}, "on_each_pair's_order": {"agree": 1, "disagree": 0}}, "all methods": {"on_each_member's_sign": {"agree": 2, "disagree": 0}, "on_each_pair's_order": {"agree": 1, "disagree": 0}}, "HSE06-D3(BJ) against r²SCAN+rVV10": {"on_each_member's_sign": {"agree": 2, "disagree": 0}, "on_each_pair's_order": {"agree": 1, "disagree": 0}, "mean_difference": -0.175, "mean_absolute_difference_as_percent_of_the_mean_size": 11.4, "mean_absolute_difference_in_changes_between_members_as_percent_of_their_mean_size": 4.2}, "rev-vdW-DF2 against r²SCAN+rVV10": {"on_each_member's_sign": {"agree": 2, "disagree": 0}, "on_each_pair's_order": {"agree": 1, "disagree": 0}, "mean_difference": 0.255, "mean_absolute_difference_as_percent_of_the_mean_size": 16.6, "mean_absolute_difference_in_changes_between_members_as_percent_of_their_mean_size": 37.5}, "RPBE against r²SCAN+rVV10": {"on_each_member's_sign": {"agree": 2, "disagree": 0}, "on_each_pair's_order": {"agree": 1, "disagree": 0}, "mean_difference": 0.83, "mean_absolute_difference_as_percent_of_the_mean_size": 53.9, "mean_absolute_difference_in_changes_between_members_as_percent_of_their_mean_size": 16.7}}}]}